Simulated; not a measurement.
{"formula": "BP", "space_group": "F-43m", "property": "relaxed structure and ground state", "method": {"name": "B3LYP", "program": "dft", "in_general": "The crystal is relaxed with density functional theory in a plane-wave PAW code, using B3LYP, a hybrid functional that was fitted to molecules, with a fifth of exact exchange, with spin. DFT starts from a learned potential's guess (PET-MAD or PET-OMat) where that lies near the starting structure, and from the starting structure too where the guess goes far. A few collinear magnetic orders are tried wherever a moment survives, and the relaxation keeps the starting symmetry unless such an order lowers it. All this is at 0 K, for perfectly ordered crystals, without zero-point energy, spin–orbit coupling, a Hubbard U or long-range dispersion forces. Here r²SCAN relaxes each crystal first and searches its magnetic orders. B3LYP then relaxes it again on a coarser k-mesh, and its energy is corrected to the usual mesh by the change that r²SCAN shows between the two. In HSE06, where we tested it, that leaves an error of about 2 meV per atom in an insulator, and up to 20 in a metal. Where both functionals give a crystal no moments and a gap of over 0.15 eV, and r²SCAN shows that the coarser mesh displaces its structure, that is corrected in the same way."}, "values": {"volume_Å3_per_atom": 11.87, "density_g_per_cm3": 2.92, "formation_energy_eV_per_atom": -0.47, "band_gap_eV": 2.67, "least_direct_gap_eV": 4.83, "magnetic_order": "none"}, "structure": {"cell": {"a": 4.562}, "sites": [["B", "4a", 0, 0, 0], ["P", "4c", 0.25, 0.25, 0.25]], "relaxed_in": "B3LYP", "starting_structure": "a measured one from the Crystallography Open Database", "before_relaxation": {"space_group": "F-43m", "cell": {"a": 4.55}, "sites": [["B", "4a", 0, 0, 0], ["P", "4c", 0.25, 0.25, 0.25]]}}, "measured": ["Measured at an unlisted temperature: a = 4.538 Å (Wyckoff, Crystal Structures, volume 1, 1963; COD 9008835). The relaxed volume is 1.6% larger.", "The calculation began from the structure of COD 1541726 (Nature (London) 179, 1075, 1957)."], "notes_on_the_results": {"notes": ["Relaxed BP: space group F-43m, 2 atoms in the primitive cell, 11.87 Å³ per atom, 2.92 g/cm³", "Neighbours: B has 4 P at 1.98 Å. P has 4 B at 1.98 Å.", "Formation energy: −0.470 eV per atom, from α-rhombohedral B (space group R-3m) and black P (space group Cmce; measured enthalpies start from red P or else from white P, which lies higher).", "Magnetism: no moments.", "r²SCAN had relaxed the crystal to 11.67 Å³ per atom.", "Band gap (B3LYP): 2.67 eV, indirect, from Γ to a point near k = (0.82, 0, 0). The least direct gap is 4.83 eV, at Γ. On this structure r²SCAN's gap is 1.43 eV, and its least direct gap is 3.58 eV. Here k is in the reciprocal axes of the conventional cell."]}, "run_times": {"this_calculation": ["r²SCAN single point, 4 runs (2 atoms): from 1 s (12×12×12 k-mesh) to 2 s (7×7×7 k-mesh, spin-polarised) on 4 vCPUs (Intel Xeon), summing to 5 s.", "r²SCAN relaxation (2 atoms, 7×7×7 k-mesh, 4 steps): 2 s on 4 vCPUs (Intel Xeon 6975P-C).", "B3LYP relaxation (2 atoms, 6×6×6 k-mesh, 4 steps): 4 s on 16 vCPUs (Intel Xeon).", "r²SCAN single point with band energies, 3 runs (2 atoms, 7×7×7 k-mesh): from 1 s (bands at 13 k-points) to 2 s (bands at 97 k-points) on 4 vCPUs (Intel Xeon 6975P-C), summing to 4 s.", "B3LYP single point with band energies (2 atoms, 9×9×9 k-mesh, bands at 2 k-points): 5 s on 16 vCPUs (Intel Xeon).", "Together these used 3.1 vCPU-minutes."]}}